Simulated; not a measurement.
{"formula": "C14H12Br2N8O4Pd", "space_group": "P-1", "property": "band gap", "method": {"name": "HSE06, without phonons or spin–orbit coupling, but for the values that name the coupling", "program": "dft", "known_error": ""}, "notes": ["If this gap lies between the filled and the empty d levels of Pd, excitations within that shell can absorb light far below it.", "HSE06's band edges were sought on its k-mesh, at points where the ground state's bands lie at or near their edges, and where its own levels pointed to a narrower gap. So a place that symmetry doesn't fix is usually taken from those bands, and is only rough.", "Coordinates of k are in the reciprocal axes of the conventional cell."], "values": {"band_gap_eV": 2.69, "gap_type": "indirect", "valence_top_at": "zone-boundary point k = (−0.5, 0.5, 0.5)", "conduction_bottom_at": "near k = (0.28, 0.15, 0.09)", "least_direct_gap_eV": 2.72, "least_direct_gap_at": "zone-boundary point k = (0.5, 0, 0)", "band_gap_with_spin_orbit_eV": 2.66}, "structure": {"cell": {"a": 6.5, "b": 7.519, "c": 10.476, "alpha": 93.54, "beta": 108.45, "gamma": 111.07}, "sites": [["Pd", "1a", 0, 0, 0], ["C", "2i", 0.0714, 0.2888, 0.2651], ["C", "2i", 0.274, 0.3524, 0.2203], ["C", "2i", 0.2794, 0.599, 0.435], ["C", "2i", 0.34, 0.5306, 0.8461], ["C", "2i", 0.3402, 0.1554, 0.5531], ["C", "2i", 0.4701, 0.2932, 0.085], ["C", "2i", 0.4688, 0.5295, 0.2869], ["O", "2i", 0.1011, 0.8646, 0.7801], ["O", "2i", 0.2754, 0.7027, 0.5287], ["N", "2i", 0.0957, 0.4223, 0.3712], ["N", "2i", 0.2779, 0.2392, 0.1179], ["N", "2i", 0.3397, 0.4117, 0.7473], ["N", "2i", 0.4685, 0.6497, 0.3916], ["H", "2i", 0.0406, 0.6184, 0.5915], ["H", "2i", 0.171, 0.1671, 0.5304], ["H", "2i", 0.1848, 0.4835, 0.8748], ["H", "2i", 0.3542, 0.0946, 0.461], ["H", "2i", 0.359, 0.0644, 0.6295], ["H", "2i", 0.4718, 0.1986, 0.0034], ["Br", "2i", 0.1967, 0.8, 0.1197]], "relaxed_in": "r²SCAN+rVV10", "starting_structure": "a measured one from the Crystallography Open Database"}, "ground_state": {"method": "r²SCAN+rVV10", "program": "dft", "energy_above_hull_meV_per_atom": 190, "band_gap_eV": 1.46, "magnetic_order": "none"}, "notes_on_the_results": {"notes": ["The gap with spin–orbit coupling is HSE06's, less the 0.03 eV that the coupling takes from the gap in r²SCAN on this structure.", "The remaining notes are on the crystal's structure and ground state.", "Its volume ends 6% smaller than in the measured structure from which it began. The calculation leaves out thermal and zero-point expansion."]}, "run_times": {"this_property": ["HSE06 single point with band energies (41 atoms, 40 k-points, bands at 5 k-points): 78 s on 32 vCPUs (Intel Xeon).", "r²SCAN single point, 2 runs (41 atoms): 5 s (24 k-points) and 15 s (100 k-points) on 16 vCPUs (AMD EPYC).", "r²SCAN single point with band energies, 3 runs (41 atoms, 24 k-points): from 10 s (bands at 15 k-points) to 18 s (bands at 115 k-points) on 16 vCPUs, summing to 42 s.", "r²SCAN+SOC single point with band energies (41 atoms, 24 k-points, with a search for the band edges over many further k-points): 21 s on 16 vCPUs (AMD EPYC).", "Together these used 64 vCPU-minutes.", "Of these, the runs added for a study of the band edges with spin–orbit coupling (methods run: r²SCAN, r²SCAN+SOC) used 22 vCPU-minutes.", "A calculation may also rest on runs that weren't added for it."]}}